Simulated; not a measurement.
{"formula": "CsCaH3", "space_group": "Pm-3m", "property": "band gap", "method": {"name": "HSE06, without phonons or spin–orbit coupling, but for the values that name the coupling", "program": "dft"}, "caution": "The crystal's structure or ground state is in some doubt; see the notes after the results.", "structure": {"cell": {"a": 4.603}, "sites": [["Cs", "1a", 0, 0, 0], ["Ca", "1b", 0.5, 0.5, 0.5], ["H", "3c", 0, 0.5, 0.5]], "relaxed_in": "r²SCAN", "starting_structure": "a calculated one from the Materials Project"}, "values": {"band_gap_eV": 4.3, "gap_type": "direct", "valence_top_at": "M", "conduction_bottom_at": "M", "least_direct_gap_eV": 4.3, "band_gap_with_spin_orbit_eV": 4.26}, "ground_state": {"method": "r²SCAN", "program": "dft", "energy_above_hull_meV_per_atom": 6, "band_gap_eV": 3.64, "magnetic_order": "none"}, "notes_on_the_results": {"notes": ["The gap with spin–orbit coupling is HSE06's, less the 0.04 eV that the coupling takes from the gap in r²SCAN on this structure.", "The remaining notes are on the crystal's structure and ground state.", "Learned potentials relaxed some other structures of this formula and put them higher, and DFT didn't calculate them, so one may still be lower."], "on_the_method": {"known_error": "In our tests on crystals other than halides to which it gave 4 to 6 eV, HSE06 missed 14 measured band gaps by 0.4 eV on average, nearly always too narrow, and 28 edges of absorption by as much, either way."}}, "run_times": {"this_property": ["HSE06 single point with band energies (5 atoms, 54 k-points, bands at 2 k-points): 6 s on 16 vCPUs (AMD EPYC).", "r²SCAN+SOC single point with band energies (5 atoms, 5×5×5 k-mesh, with a search for the band edges over many further k-points): 4 s on 16 vCPUs (AMD EPYC).", "Together these used 2.7 vCPU-minutes.", "Of these, the runs added for a study of the band edges with spin–orbit coupling (methods run: r²SCAN+SOC) used 64 vCPU-seconds.", "A calculation may also rest on runs that weren't added for it."]}}